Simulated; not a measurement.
{"formula": "LuNiO3", "space_group": "P2_1/c", "property": "Bader charges", "method": {"name": "r²SCAN+U (U = 2.4 eV on Ni), with Bader's analysis of the density", "program": "our DFT code", "known_error": "In our tests on over 100 crystals, our DFT code's and VASP's mean charges of an element differed by 0.01 e in the median, and by about 0.3 e at most, in perchlorates, where our DFT code's match a calculation with all the electrons."}, "notes": ["Sites are numbered by element in the order of the structure's list, and are given only where an element's atoms differ by 0.05 e or more.", "A Bader charge is not an oxidation state: in a salt it's usually smaller, and in an alloy it also counts how the atoms share the space.", "Our own script averages the atoms' charges, and gives any maximum of the density on a bond between two like atoms of a non-metal or metalloid to those atoms.", "The remaining notes are on the crystal's structure and ground state.", "The measured crystal that matches it was made under high pressure, and may be only metastable at normal pressure.", "In our tests on oxides of divalent Mn or Ni, the gap in r²SCAN with a U was mostly too narrow, by up to 1.8 eV.", "r²SCAN+U can choose the wrong magnetic order, or give one to a crystal that really has none."], "values": {"mean_charges_e": {"Lu": 2.23, "Ni": 1.43, "O": -1.22}, "charges_of_unlike_sites_e": {"Ni1": 1.36, "Ni2": 1.5}, "mean_basin_volumes_Å3": {"Lu": 11.2, "Ni": 7.3, "O": 11.0}}, "structure": {"cell": {"a": 5.107, "b": 5.483, "c": 8.932, "beta": 124.67}, "sites": [["Lu", "4e", 0.2272, 0.0776, 0.7494], ["Ni", "2a", 0, 0, 0], ["Ni", "2d", 0.5, 0, 0.5], ["O", "4e", 0.143, 0.187, 0.4458], ["O", "4e", 0.2604, 0.7028, 0.4422], ["O", "4e", 0.3696, 0.0373, 0.2567]], "relaxed_in": "r²SCAN+U (U = 2.4 eV on Ni)", "starting_structure": "a measured one from the Crystallography Open Database"}, "ground_state": {"method": "r²SCAN+U", "program": "our DFT code", "energy_above_hull_meV_per_atom": 0, "magnetic_order": "ferromagnetic"}, "run_times": {"this_property": ["Our DFT code, r²SCAN+U single point with Bader charges (20 atoms, 192 k-points, spin-polarised): 70 s on 16 vCPUs (AMD EPYC)."]}}